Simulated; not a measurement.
{"series": "Reduction of M(IV) with 2 × chloride, at a net charge of 0, to M(III), with a proton for each electron", "what_changes": "the element M", "about": "These values are gathered from the members' own records, and the series may have further members that aren't given here. A pair of members is compared in the methods that have both. The methods disagree on it if two put it in opposite orders, each by more than any stated margin, and it's otherwise too close to tell if one is within that margin. Signs are counted likewise. A percentage is null where the mean size is within the margin. Agreement between methods doesn't show that they're right.", "quantities": [{"quantity": "standard potential against the hydrogen electrode, in V, with 12 outer waters", "methods_and_checks": ["Single points in def2-TZVPD and SMD water, with any CCSD(T) in a local approximation (DLPNO) and near its basis limit, on B3LYP-D4's structures and vibrations of the lowest forms that a learned potential proposed, at 25 °C. Any CCSD(T) has ωB97M-V's outer waters. All methods share their arrangements, which scatter by about 6 kJ/mol a solute, so small differences between members may be chance. Against 76 potentials that were measured, or follow from measured constants, ωB97M-V's values with 12 outer waters were 0.20 V off on average (34% of their mean size), with a mean error of +0.12. The other methods' average misses were: PBE0-D3(BJ) 0.19, r²SCAN-D4 0.31, CCSD(T) 0.08 (on 12). Between like-charged cases that differ only in the ion or the ligand, the 104 changes were off by 35% of their measured mean size, and 96% of the 83 of 0.2 V or more had the right sign. Within one oxidation state, the 46 changes were off by 14% of their measured mean size, and 100% of the 35 of 0.2 V or more had the right sign. The check of ωB97M-V, whose marks were 0.3 V, 50% and 85%, was passed."], "members": [{"member": "Ti", "note": "[TiOCl₂(H₂O)₃] + H⁺ + e⁻ ⇌ [TiCl₂(OH)(H₂O)₃]. Its record lists a doubt.", "ωB97M-V": 0.29, "PBE0-D3(BJ)": 0.13, "r²SCAN-D4": -0.34}, {"member": "V", "note": "[VOCl₂(H₂O)₃] + H⁺ + e⁻ ⇌ [VCl₂(OH)(H₂O)₃].", "ωB97M-V": 0.58, "PBE0-D3(BJ)": 0.5, "r²SCAN-D4": 0.05}, {"member": "Mo", "note": "[MoOCl₂(H₂O)₃] + H⁺ + e⁻ ⇌ [MoCl₂(OH)(H₂O)₃].", "ωB97M-V": 0.22, "PBE0-D3(BJ)": 0.35, "r²SCAN-D4": 0.21}], "agreement": {"margin": 0.05, "all methods": {"on_each_member's_sign": {"agree": 1, "disagree": 1, "too_close_to_tell": 1}, "on_each_pair's_order": {"agree": 1, "disagree": 2}}, "PBE0-D3(BJ) against ωB97M-V": {"on_each_member's_sign": {"agree": 3, "disagree": 0}, "on_each_pair's_order": {"agree": 2, "disagree": 1}, "mean_difference": -0.0367, "mean_absolute_difference_as_percent_of_the_mean_size": 33.9, "mean_absolute_difference_in_changes_between_members_as_percent_of_their_mean_size": 80.6}, "r²SCAN-D4 against ωB97M-V": {"on_each_member's_sign": {"agree": 1, "disagree": 1, "too_close_to_tell": 1}, "on_each_pair's_order": {"agree": 1, "disagree": 2}, "mean_difference": -0.39, "mean_absolute_difference_as_percent_of_the_mean_size": 107.3, "mean_absolute_difference_in_changes_between_members_as_percent_of_their_mean_size": 172.2}}}, {"quantity": "standard potential against the hydrogen electrode, in V, with no outer waters", "methods_and_checks": ["Single points in def2-TZVPD and SMD water, with any CCSD(T) in a local approximation (DLPNO) and near its basis limit, on B3LYP-D4's structures and vibrations of the lowest forms that a learned potential proposed, at 25 °C. Each species' form was chosen by ωB97M-V, allowing for outer waters, and so needn't be its lowest without them, or in another method. Against 76 potentials that were measured, or follow from measured constants, ωB97M-V's values with no outer waters were 0.47 V off on average (83% of their mean size), with a mean error of +0.43. The other methods' average misses were: PBE0-D3(BJ) 0.36, r²SCAN-D4 0.27, LC-ωPBE-D3(BJ) 0.44, CCSD(T) 0.29 (on 12). Between like-charged cases that differ only in the ion or the ligand, the 104 changes were off by 29% of their measured mean size, and 99% of the 83 of 0.2 V or more had the right sign. Within one oxidation state, the 46 changes were off by 18% of their measured mean size, and 100% of the 35 of 0.2 V or more had the right sign. The check of ωB97M-V, whose marks were 0.3 V, 50% and 85%, was missed."], "members": [{"member": "Ti", "note": "[TiOCl₂(H₂O)₃] + H⁺ + e⁻ ⇌ [TiCl₂(OH)(H₂O)₃]. Its record lists a doubt.", "ωB97M-V": 0.28, "PBE0-D3(BJ)": 0.14, "r²SCAN-D4": -0.33, "LC-ωPBE-D3(BJ)": 0.32}, {"member": "V", "note": "[VOCl₂(H₂O)₃] + H⁺ + e⁻ ⇌ [VCl₂(OH)(H₂O)₃].", "ωB97M-V": 0.52, "PBE0-D3(BJ)": 0.43, "r²SCAN-D4": 0.01, "LC-ωPBE-D3(BJ)": 0.49}, {"member": "Mo", "note": "[MoOCl₂(H₂O)₃] + H⁺ + e⁻ ⇌ [MoCl₂(OH)(H₂O)₃].", "ωB97M-V": 0.03, "PBE0-D3(BJ)": 0.13, "r²SCAN-D4": 0.01, "LC-ωPBE-D3(BJ)": 0.28}], "agreement": {"margin": 0.05, "all methods": {"on_each_member's_sign": {"agree": 0, "disagree": 1, "too_close_to_tell": 2}, "on_each_pair's_order": {"agree": 1, "disagree": 1, "too_close_to_tell": 1}}, "PBE0-D3(BJ) against ωB97M-V": {"on_each_member's_sign": {"agree": 2, "disagree": 0, "too_close_to_tell": 1}, "on_each_pair's_order": {"agree": 2, "disagree": 0, "too_close_to_tell": 1}, "mean_difference": -0.0433, "mean_absolute_difference_as_percent_of_the_mean_size": 39.8, "mean_absolute_difference_in_changes_between_members_as_percent_of_their_mean_size": 49.0}, "r²SCAN-D4 against ωB97M-V": {"on_each_member's_sign": {"agree": 0, "disagree": 1, "too_close_to_tell": 2}, "on_each_pair's_order": {"agree": 1, "disagree": 1, "too_close_to_tell": 1}, "mean_difference": -0.38, "mean_absolute_difference_as_percent_of_the_mean_size": 137.3, "mean_absolute_difference_in_changes_between_members_as_percent_of_their_mean_size": 120.4}, "LC-ωPBE-D3(BJ) against ωB97M-V": {"on_each_member's_sign": {"agree": 2, "disagree": 0, "too_close_to_tell": 1}, "on_each_pair's_order": {"agree": 2, "disagree": 0, "too_close_to_tell": 1}, "mean_difference": 0.0867, "mean_absolute_difference_as_percent_of_the_mean_size": 38.6, "mean_absolute_difference_in_changes_between_members_as_percent_of_their_mean_size": 57.1}}}]}